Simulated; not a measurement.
{"film": "amorphous Ga–Zn oxide (Ga:Zn = 1:5)", "defect": "one added H", "method": "Plane-wave PAW DFT in VASP 6.6.1, with the potentials In_d, Ga_d_GW, Zn, O and H, at 450 eV, in a periodic amorphous cell of about 72 metal atoms, made self-consistent at the one k-point (¼, ¼, ¼). Each run begins with a rough one in PBEsol, which in a charged cell gives a BRMIX warning, as it starts from neutral atoms. Every run is a single point at a structure that r²SCAN relaxed in our DFT code, in a cell that a learned potential had quenched. A defect's structure is a minimum from a search about one site. It needn't be the lowest there, nor its charge the stable one. The cell has one defect for about 100 O, and a uniform background cancels any charge. Its O are matched to the perfect film's by the least movement, which also names any vacant site, and a distance from the defect is from the nearest of that site and its H. r²SCAN and LAK are meta-GGAs, and HSE06 is a screened hybrid. A shift is a core electron's binding energy, as XPS sees it, less its element's mean in the perfect cell. An initial-state shift has no hole, and is that of the depth of r²SCAN's 1s level, for the metals too. A shift with the hole comes from the cost in total energy of taking an electron from one atom's O 1s, In 3d, Ga 2p or Zn 2p shell and out of the cell, while the valence electrons relax, without spin, and the atoms and the other core electrons are held. That cost less the 1s level's depth is set against its mean over eight O, or two atoms of that metal, drawn at random from the perfect cell, and the difference is added to the initial-state shift. A defect's cell is aligned with the perfect one on the levels of the half of the atoms that lie furthest from the defect. The atoms described are any hydroxyl's O, the nearest metal to any H on metal and, where electrons are trapped, the nearby metal or pair of metals whose spheres gain most s electrons in r²SCAN. Beside an H, those must also match the metals that hold the electrons in our DFT code. If that leaves no O or no metal, the most changed one is added, which is that within 4 Å whose 1s level the defect moves most, up or down. In, Ga and Zn count as bonded to O within 2.65, 2.35 and 2.5 Å, and to H within 2.45, 2.2 and 2.25, and H to O within 1.3.", "film's_making": "The film is modelled by 7 cubic, periodic and stoichiometric cells of 150 atoms, with no surface and no hydrogen of their own. A learned potential cooled each from a melt, at 30 K/ps from 1,900 to 700 K, at no pressure. Most compositions were cooled more slowly, but those like this one then tend to crystallise. 1 more of this film's cells was dropped for beginning to crystallise. r²SCAN relaxed the cells to zero pressure, though a cube keeps a shear stress of about 1 GPa, and aged them: it put a vacancy (neutral, and +2) or a proton at each O, or a hydride beside each metal atom, relaxed, undid that and relaxed again, and kept any form that was over 0.04 eV lower with no O–O or metal–metal bond. A wider search can still find lower ones. A sputtered or ALD film isn't made so, and its structure may differ.", "known_errors": "An initial-state shift can have the wrong sign beside a defect: in our first 450 or so defects, r²SCAN's hole added 0.4 to 1.0 eV at a hydroxyl, and took 0.3 to 1.0 eV from a metal with trapped electrons, 0.2 ± 0.1 from a hydride's metal and 0.1 ± 0.2 from an O beside a vacancy. Beside a charged defect that was alone, with no free carriers, the shifts would be roughly 0.2 eV higher for each positive charge and lower for each negative one, which can be 100% of them, and that isn't added. The few drawn atoms leave the zero of the shifts with a hole unsure by about 0.04 eV, or 8% of a shift of 0.5 eV. In five defects' cells, a cutoff of 600 eV or four k-points moved r²SCAN's shifts by at most 0.01 eV, or 2% of their mean size. Between gases, such shifts were within about 5% of those of PySCF with all electrons, though each metal had only two or three gases. No larger cell was tried, and no second code has repeated a film.", "lab_check": "Against hydroxyls' measured O 1s shifts in eight crystalline hydroxides and oxyhydroxides, r²SCAN's were 14% (0.16 eV) off on average, mostly too small, which passes our bar of 25%. LAK's and HSE06's were 12% off. In amorphous InGaZnO₄, ZnGa₂O₄ and ZnAl₂O₄, seven separations of O 1s from a metal's line, less the same in that metal's own oxide, were 92% (0.23 eV) off in r²SCAN, which misses that bar, though the sources themselves scatter by 0.1 to 0.3 eV. The shifts of metal–metal bonds in GaSe and InSe had the right sign and were 33% too small, but are too few for a test. No shift at a vacancy or a hydride was checked.", "series": "XPS shifts: added H atoms in amorphous Ga–Zn oxide (Ga:Zn = 1:5)", "cell": {"name": "cell 5, site 116", "atoms_with_no_defect": "Ga12 Zn60 O78", "side_Å": 12.34, "film's_density_g/cm³": 5.27}, "charge": "+1", "hydrogen_is": "a hydroxyl", "atoms_within_4_Å_of_the_defect_or_described_below,_by_their_numbers_in_this_cell,_xyz_in_Å": "H 150: 0.00 0.00 0.00; O 137: 0.58 0.81 -0.19; O 84: -0.64 -1.39 0.50; Ga 7: 2.34 0.19 -0.56; Zn 50: 0.30 1.82 1.60; Zn 18: 0.44 -2.25 -0.95; Ga 2: -0.03 -1.39 2.22; Zn 21: -0.79 2.34 -1.12; O 125: 0.28 0.35 2.85; O 93: 2.34 -1.67 -0.50; O 142: 0.10 -1.40 -2.64; Zn 70: -2.50 -1.79 0.32; Ga 1: -1.49 -0.49 -2.79; O 116: -0.80 1.25 -2.89; O 91: -2.56 0.82 1.88; O 78: -2.77 -0.92 -1.57; O 112: -0.60 3.24 0.71; Zn 49: 0.95 0.27 -3.34; O 114: 2.50 0.74 -2.34; O 120: 1.60 -2.19 2.36; O 127: -2.76 2.25 -0.82; Zn 37: -2.47 2.53 1.13; O 131: 3.65 0.76 0.53", "atoms": [{"line": "O 1s of atom 137", "is": "a hydroxyl's O", "neighbours_(and_how_many_O_each_metal_has)": "Ga at 1.90 Å (4 O), Zn at 2.08 Å (4 O), Zn at 2.26 Å (5 O); H at 1.012 Å", "from_the_defect_Å": 1.01, "in_the_perfect_film": "Ga at 1.83 Å (4 O), Zn at 1.94 Å (4 O), Zn at 1.98 Å (5 O)", "moved_from_there_Å": 0.25, "initial-state_shift_in_r²SCAN_eV": 0.97, "of_which_the_change_from_the_perfect_film_eV": 1.27, "shift_with_the_hole_eV": {"r²SCAN": 1.49, "LAK": 1.65, "HSE06": 1.53}}, {"line": "Ga 2p of atom 7", "is": "the most changed metal within 4 Å", "neighbours": "O at 1.80, 1.85, 1.88 and 1.90 Å; nearest metal Zn at 3.07 Å", "from_the_defect_Å": 2.41, "in_the_perfect_film": "O at 1.82, 1.83, 1.88 and 1.91 Å; nearest metal Zn at 2.96 Å", "moved_from_there_Å": 0.16, "initial-state_shift_in_r²SCAN_eV": 0.31, "of_which_the_change_from_the_perfect_film_eV": 0.33, "shift_with_the_hole_eV": {"r²SCAN": 0.35, "LAK": 0.36, "HSE06": 0.34}}], "other_atoms_within_4_Å": {"columns": "the atom (and its neighbours), its distance from the defect in Å, its initial-state shift in r²SCAN, and the change in that from the perfect film, in eV", "rows": ["O 84 (GaZn2) 1.61 0.03 0.13", "Zn 50 (4 O) 2.44 0.10 0.16", "Zn 18 (4 O) 2.48 -0.52 0.01", "Ga 2 (4 O) 2.62 -0.07 0.03", "Zn 21 (5 O) 2.71 -0.20 0.17", "O 125 (GaZn3) 2.89 0.20 0.04", "O 93 (GaZn3) 2.92 0.41 0.06", "O 142 (GaZn2) 2.99 -0.34 -0.02", "Zn 70 (4 O) 3.09 -0.08 0.04", "Ga 1 (4 O) 3.20 0.05 0.01", "O 116 (GaZn3) 3.25 0.21 0.15", "O 91 (Zn3) 3.28 -0.59 -0.11", "O 78 (GaZn3) 3.32 0.28 -0.06", "O 112 (Zn4, was Zn5) 3.37 -0.07 -0.09", "Zn 49 (4 O) 3.48 0.07 0.05", "O 114 (GaZn3) 3.51 0.74 0.12", "O 120 (Ga2Zn) 3.59 0.13 0.03", "O 127 (Zn4) 3.65 -0.48 -0.04", "Zn 37 (4 O) 3.71 -0.18 -0.03", "O 131 (GaZn2) 3.77 -0.12 0.11"]}, "initial-state_shifts_in_r²SCAN_of_the_cell's_77_O_other_than_a_hydroxyl's": {"mean_change_from_the_perfect_film_of_the_12_within_4_Å_eV": 0.03, "greatest_eV": {"here": 0.83, "at_the_same_sites_in_the_perfect_film": 0.86}, "number_over_+0.8_eV": {"here": 2, "at_the_same_sites_in_the_perfect_film": 2}}, "rough_addition_to_the_shifts_beside_the_defect_if_it_were_alone,_with_no_background_or_free_carriers,_as_a_point_charge_in_the_film's_calculated_static_permittivity_eV": 0.24, "mean_seconds_for_one_hole_on_16_vCPUs,_with_the_last_two_starting_from_r²SCAN's_orbitals": {"the start in PBEsol": 190, "r²SCAN": 252, "LAK": 286, "HSE06": 2142}, "run_times": ["r²SCAN ground state, with core levels and field gradients, in VASP, 2 runs (150 to 151 atoms): 345 to 395 s each on 16 vCPUs (AMD EPYC).", "single points with a core hole in r²SCAN, then LAK, then HSE06, in VASP, 2 runs (151 atoms): 2,628 to 3,119 s each on 16 vCPUs (AMD EPYC, Intel Xeon).", "LAK ground state, with core levels and field gradients, in VASP (151 atoms): 346 s on 16 vCPUs (AMD EPYC).", "HSE06 ground state, with core levels and field gradients, in VASP (151 atoms): 3,091 s on 16 vCPUs (AMD EPYC)."]}